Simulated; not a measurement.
{"formula": "CrB6H16", "space_group": "P-1", "property": "phonon spectrum", "method": {"name": "harmonic phonons by finite displacements in r²SCAN+rVV10", "program": "The DFT code for the forces and phonopy 4.13 for the interpolation, with our own scripts for the force constants and sums", "known_error": "In our tests of r²SCAN on magnetic insulators, mostly with a U, the highest optical frequency at Γ, without any longitudinal shift, was typically 1% from the measured one and at worst 35% (17 crystals), and the entropy, which lacks the spins' part, up to 22% too low (4)."}, "notes": ["The force constants are from frozen waves at 8 distinct wavevectors, on a superlattice that is at least 8 Å across.", "The LO–TO splitting is from Born charges and ε∞ found by perturbation theory with PBEsol+U, on the crystal as relaxed in PBEsol+U, with a U of 2.8 eV on Cr, so the longitudinal modes and the highest frequency are less sure than the rest.", "The optical frequencies at Γ are without the shift of the longitudinal modes.", "The sums over the modes are given whether or not the crystal survives to each temperature, and leave out anharmonicity, thermal expansion and the spins' part.", "An instability between the calculated wavevectors could be missed, as could a weak one to a uniform strain.", "The Debye temperature is that of a Debye spectrum with the same mean frequency, and can lie far from the usual one, which rests on the sound waves.", "The dispersion's lines are in the reciprocal axes of the conventional cell, and run from Γ up to the wave that doubles the primitive cell. A point with * is interpolated, which is least sure for the lowest branches, and can make a real mode imaginary. At ζ = 0 the longitudinal modes have their shift for that direction. On a superlattice under 10 Å across, a low mode with * can be off by half or more, as one was in our test of HfVGe.", "Wavevectors q are in the reciprocal axes of the conventional cell.", "The remaining notes are on the crystal's structure and ground state.", "Without a U, the gap in r²SCAN+rVV10 of a compound with moments on an open d shell can be several times too narrow.", "r²SCAN+rVV10 can choose the wrong magnetic order, or give one to a crystal that really has none."], "caution": "Some of these results are doubtful; see the notes after them.", "structure": {"cell": {"a": 4.301, "b": 5.537, "c": 8.679, "alpha": 103.4, "beta": 93.01, "gamma": 111.3}, "sites": [["Cr", "1a", 0, 0, 0], ["B", "2i", 0.1079, 0.8234, 0.6235], ["B", "2i", 0.2733, 0.7943, 0.8112], ["B", "2i", 0.3224, 0.1126, 0.7932], ["H", "2i", 0.078, 0.7007, 0.9036], ["H", "2i", 0.124, 0.6082, 0.6859], ["H", "2i", 0.1923, 0.2513, 0.4047], ["H", "2i", 0.1507, 0.2232, 0.872], ["H", "2i", 0.2003, 0.1072, 0.6565], ["H", "2i", 0.2579, 0.7937, 0.5133], ["H", "2i", 0.3913, 0.7322, 0.1872], ["H", "2i", 0.5324, 0.7627, 0.8387]], "relaxed_in": "r²SCAN+rVV10", "starting_structure": "a measured one from the Crystallography Open Database"}, "values": {"has_imaginary_modes": null, "highest_frequency_cm-1": 2640, "optical_frequencies_at_gamma_cm-1": [101, 106, 117, 125, 152, 165, 199, 218, 268, 356, 365, 385, 396, 428, 440, 466, 568, 570, 673, 676, 683, 694, 767, 768, 816, 823, 864, 874, 874, 878, 909, 909, 988, 988, 1001, 1004, 1020, 1021, 1048, 1053, 1158, 1165, 1298, 1304, 1347, 1355, 1413, 1414, 1478, 1484, 2154, 2159, 2187, 2190, 2229, 2232, 2243, 2243, 2454, 2455, 2557, 2559, 2600, 2600, 2628, 2632], "highest_longitudinal_frequency_at_gamma_cm-1": 2636, "frequencies_at_zone_boundary_cm-1": {"q = (0, 1/2, 0)": [30, 43, 82, 95, 105, 127, 143, 155, 182, 205, 223, 266, 354, 369, 390, 396, 421, 449, 469, 565, 567, 663, 667, 688, 702, 771, 772, 810, 817, 867, 871, 876, 879, 911, 914, 987, 988, 1003, 1005, 1019, 1020, 1049, 1051, 1160, 1163, 1297, 1302, 1350, 1357, 1415, 1417, 1476, 1482, 2154, 2158, 2186, 2190, 2229, 2233, 2241, 2246, 2454, 2456, 2558, 2558, 2601, 2601, 2627, 2632], "q = (0, 0, 1/2)": [32, 36, 53, 66, 98, 120, 130, 153, 180, 185, 226, 261, 360, 372, 393, 394, 417, 444, 463, 568, 570, 672, 676, 680, 697, 766, 768, 817, 822, 870, 871, 879, 880, 907, 911, 987, 988, 1003, 1004, 1020, 1022, 1050, 1051, 1161, 1165, 1299, 1304, 1347, 1354, 1412, 1414, 1480, 1483, 2154, 2160, 2187, 2195, 2229, 2234, 2243, 2244, 2454, 2458, 2559, 2562, 2600, 2600, 2628, 2633], "q = (0, 1/2, 1/2)": [44, 56, 79, 108, 112, 116, 145, 147, 178, 200, 232, 265, 356, 370, 389, 394, 421, 445, 472, 565, 567, 664, 666, 688, 702, 771, 772, 810, 818, 867, 873, 876, 878, 910, 916, 988, 988, 1003, 1006, 1020, 1020, 1046, 1054, 1161, 1162, 1297, 1302, 1351, 1357, 1416, 1417, 1478, 1480, 2154, 2159, 2186, 2191, 2227, 2234, 2241, 2246, 2454, 2456, 2557, 2558, 2601, 2602, 2627, 2632], "q = (1/2, 0, 0)": [50, 67, 100, 121, 123, 131, 148, 183, 204, 207, 231, 276, 355, 370, 400, 415, 436, 440, 470, 568, 569, 675, 678, 688, 691, 768, 770, 815, 821, 866, 871, 876, 885, 907, 913, 984, 984, 996, 996, 1015, 1017, 1042, 1056, 1158, 1160, 1301, 1304, 1349, 1355, 1410, 1415, 1480, 1485, 2154, 2160, 2191, 2194, 2227, 2233, 2242, 2243, 2459, 2461, 2556, 2556, 2602, 2605, 2628, 2640], "q = (1/2, 0, 1/2)": [60, 81, 82, 99, 120, 133, 153, 192, 197, 209, 231, 277, 362, 370, 391, 427, 433, 445, 462, 564, 572, 675, 677, 688, 691, 768, 770, 815, 820, 865, 870, 879, 887, 910, 910, 982, 985, 996, 996, 1015, 1017, 1047, 1051, 1159, 1159, 1301, 1304, 1349, 1354, 1411, 1414, 1480, 1484, 2154, 2160, 2191, 2194, 2226, 2233, 2242, 2243, 2459, 2460, 2556, 2556, 2602, 2604, 2628, 2640], "q = (1/2, 1/2, 1/2)": [65, 74, 94, 114, 120, 134, 157, 191, 207, 213, 226, 277, 359, 369, 393, 420, 437, 443, 469, 562, 569, 672, 675, 694, 695, 769, 773, 812, 818, 863, 871, 874, 880, 914, 914, 986, 987, 991, 996, 1017, 1019, 1053, 1058, 1157, 1161, 1299, 1302, 1350, 1357, 1412, 1418, 1476, 1479, 2154, 2161, 2190, 2193, 2227, 2232, 2242, 2244, 2460, 2463, 2554, 2558, 2603, 2603, 2634, 2635], "q = (1/2, 1/2, 0)": [67, 80, 87, 103, 139, 147, 153, 180, 202, 216, 228, 273, 355, 370, 398, 422, 435, 444, 469, 565, 567, 671, 676, 694, 695, 769, 773, 812, 817, 861, 872, 873, 882, 911, 917, 986, 986, 994, 994, 1018, 1019, 1053, 1059, 1156, 1161, 1299, 1302, 1350, 1356, 1413, 1417, 1476, 1479, 2154, 2161, 2191, 2192, 2227, 2232, 2241, 2245, 2460, 2463, 2554, 2558, 2602, 2603, 2634, 2635]}, "dispersion_cm-1": {"(ζ, 0, 0)": {"ζ = 0": [0, 0, 0, 101, 116, 123, 125, 152, 170, 199, 219, 268, 359, 365, 385, 396, 430, 440, 466, 568, 570, 673, 676, 683, 694, 767, 768, 816, 823, 864, 874, 875, 878, 909, 909, 987, 988, 1002, 1004, 1020, 1021, 1048, 1053, 1159, 1165, 1299, 1304, 1347, 1355, 1413, 1414, 1479, 1484, 2154, 2159, 2187, 2193, 2229, 2232, 2243, 2243, 2454, 2465, 2557, 2559, 2600, 2603, 2628, 2634], "ζ = 1/4*": [33, 48, 75, 113, 120, 122, 142, 176, 187, 199, 222, 271, 355, 367, 398, 405, 431, 440, 468, 567, 570, 672, 678, 685, 693, 766, 769, 816, 822, 869, 872, 876, 878, 907, 912, 985, 987, 999, 1000, 1018, 1018, 1045, 1054, 1159, 1162, 1301, 1303, 1348, 1355, 1411, 1415, 1480, 1485, 2154, 2160, 2188, 2194, 2228, 2232, 2243, 2243, 2456, 2463, 2556, 2558, 2601, 2605, 2628, 2638], "ζ = 1/2": [50, 67, 100, 121, 123, 131, 148, 183, 204, 207, 231, 276, 355, 370, 400, 415, 436, 440, 470, 568, 569, 675, 678, 688, 691, 768, 770, 815, 821, 866, 871, 876, 885, 907, 913, 984, 984, 996, 996, 1015, 1017, 1042, 1056, 1158, 1160, 1301, 1304, 1349, 1355, 1410, 1415, 1480, 1485, 2154, 2160, 2191, 2194, 2227, 2233, 2242, 2243, 2459, 2461, 2556, 2556, 2602, 2605, 2628, 2640]}, "(0, ζ, 0)": {"ζ = 0": [0, 0, 0, 101, 106, 120, 125, 152, 166, 199, 219, 268, 356, 365, 385, 396, 428, 440, 467, 568, 570, 673, 676, 683, 698, 767, 768, 816, 823, 864, 874, 874, 878, 909, 912, 987, 988, 1002, 1004, 1021, 1021, 1048, 1053, 1159, 1165, 1299, 1304, 1347, 1355, 1414, 1414, 1478, 1484, 2154, 2159, 2187, 2190, 2229, 2232, 2243, 2244, 2454, 2455, 2558, 2559, 2600, 2602, 2628, 2632], "ζ = 1/4*": [23, 31, 62, 100, 108, 116, 138, 152, 175, 202, 220, 267, 355, 367, 387, 396, 424, 444, 468, 566, 569, 668, 671, 685, 700, 769, 770, 813, 820, 865, 873, 875, 879, 910, 913, 987, 988, 1003, 1004, 1019, 1021, 1048, 1052, 1159, 1164, 1298, 1303, 1349, 1356, 1414, 1415, 1477, 1483, 2154, 2158, 2186, 2190, 2229, 2233, 2241, 2245, 2454, 2456, 2557, 2559, 2600, 2602, 2627, 2632], "ζ = 1/2": [30, 43, 82, 95, 105, 127, 143, 155, 182, 205, 223, 266, 354, 369, 390, 396, 421, 449, 469, 565, 567, 663, 667, 688, 702, 771, 772, 810, 817, 867, 871, 876, 879, 911, 914, 987, 988, 1003, 1005, 1019, 1020, 1049, 1051, 1160, 1163, 1297, 1302, 1350, 1357, 1415, 1417, 1476, 1482, 2154, 2158, 2186, 2190, 2229, 2233, 2241, 2246, 2454, 2456, 2558, 2558, 2601, 2601, 2627, 2632]}, "(0, 0, ζ)": {"ζ = 0": [0, 0, 0, 101, 112, 117, 125, 152, 165, 199, 220, 268, 359, 365, 385, 396, 428, 440, 466, 568, 571, 673, 676, 683, 694, 767, 768, 816, 823, 868, 874, 876, 878, 909, 910, 987, 988, 1002, 1004, 1021, 1021, 1048, 1053, 1160, 1165, 1299, 1304, 1347, 1355, 1413, 1414, 1479, 1484, 2154, 2160, 2187, 2195, 2229, 2232, 2243, 2243, 2454, 2457, 2559, 2562, 2600, 2600, 2628, 2633], "ζ = 1/4*": [15, 25, 45, 81, 102, 115, 140, 146, 174, 192, 224, 265, 359, 369, 388, 395, 423, 442, 465, 568, 571, 672, 676, 681, 695, 766, 768, 816, 822, 869, 873, 878, 879, 908, 910, 987, 988, 1002, 1004, 1020, 1022, 1048, 1052, 1161, 1165, 1299, 1304, 1347, 1355, 1413, 1414, 1479, 1484, 2154, 2160, 2187, 2195, 2229, 2233, 2243, 2244, 2454, 2458, 2559, 2562, 2600, 2600, 2628, 2633], "ζ = 1/2": [32, 36, 53, 66, 98, 120, 130, 153, 180, 185, 226, 261, 360, 372, 393, 394, 417, 444, 463, 568, 570, 672, 676, 680, 697, 766, 768, 817, 822, 870, 871, 879, 880, 907, 911, 987, 988, 1003, 1004, 1020, 1022, 1050, 1051, 1161, 1165, 1299, 1304, 1347, 1354, 1412, 1414, 1480, 1483, 2154, 2160, 2187, 2195, 2229, 2234, 2243, 2244, 2454, 2458, 2559, 2562, 2600, 2600, 2628, 2633]}}, "density_of_states": {"bin_width_cm-1": 200, "percent_of_modes": [13, 9, 8, 9, 16, 10, 6, 6, 0, 0, 6, 6, 6, 6]}, "mean_frequency_cm-1": 1111, "mean_frequency_by_element_cm-1": {"Cr": 164, "B": 621, "H": 1353}, "debye_temperature_of_the_mean_frequency_K": 2130, "widest_gap_cm-1": 669, "branch_groups": [{"branches": 11, "range_cm-1": [0, 232], "kinetic_energy_percent": {"B": 55, "H": 24, "Cr": 21}}, {"branches": 1, "range_cm-1": [261, 277], "kinetic_energy_percent": {"B": 72, "H": 28}}, {"branches": 2, "range_cm-1": [354, 372], "kinetic_energy_percent": {"H": 56, "B": 25, "Cr": 20}}, {"branches": 4, "range_cm-1": [385, 449], "kinetic_energy_percent": {"H": 75, "B": 22}}, {"branches": 1, "range_cm-1": [462, 472], "kinetic_energy_percent": {"B": 46, "H": 41, "Cr": 13}}, {"branches": 2, "range_cm-1": [562, 572], "kinetic_energy_percent": {"B": 76, "H": 24}}, {"branches": 4, "range_cm-1": [663, 702], "kinetic_energy_percent": {"H": 54, "B": 46}}, {"branches": 2, "range_cm-1": [766, 773], "kinetic_energy_percent": {"H": 60, "B": 40}}, {"branches": 2, "range_cm-1": [810, 823], "kinetic_energy_percent": {"B": 77, "H": 23}}, {"branches": 4, "range_cm-1": [861, 887], "kinetic_energy_percent": {"H": 78, "B": 22}}, {"branches": 2, "range_cm-1": [907, 917], "kinetic_energy_percent": {"H": 73, "B": 27}}, {"branches": 4, "range_cm-1": [982, 1006], "kinetic_energy_percent": {"H": 89, "B": 11}}, {"branches": 2, "range_cm-1": [1015, 1023], "kinetic_energy_percent": {"H": 88, "B": 12}}, {"branches": 2, "range_cm-1": [1042, 1059], "kinetic_energy_percent": {"H": 98}}, {"branches": 2, "range_cm-1": [1156, 1165], "kinetic_energy_percent": {"H": 91}}, {"branches": 2, "range_cm-1": [1297, 1304], "kinetic_energy_percent": {"H": 97}}, {"branches": 2, "range_cm-1": [1347, 1357], "kinetic_energy_percent": {"H": 99}}, {"branches": 2, "range_cm-1": [1410, 1418], "kinetic_energy_percent": {"H": 94}}, {"branches": 2, "range_cm-1": [1476, 1485], "kinetic_energy_percent": {"H": 96}}, {"branches": 2, "range_cm-1": [2154, 2161], "kinetic_energy_percent": {"H": 94}}, {"branches": 2, "range_cm-1": [2186, 2201], "kinetic_energy_percent": {"H": 93}}, {"branches": 2, "range_cm-1": [2226, 2234], "kinetic_energy_percent": {"H": 94}}, {"branches": 2, "range_cm-1": [2241, 2246], "kinetic_energy_percent": {"H": 94}}, {"branches": 2, "range_cm-1": [2453, 2468], "kinetic_energy_percent": {"H": 92}}, {"branches": 2, "range_cm-1": [2554, 2562], "kinetic_energy_percent": {"H": 96}}, {"branches": 2, "range_cm-1": [2600, 2605], "kinetic_energy_percent": {"H": 92}}, {"branches": 2, "range_cm-1": [2627, 2640], "kinetic_energy_percent": {"H": 89, "B": 11}}], "zero_point_energy_meV_per_atom": 206.5, "vibrational_free_energy_meV_per_atom": {"50 K": 206, "100 K": 205, "200 K": 201, "298 K": 194, "600 K": 153, "1000 K": 63}, "vibrational_entropy_J_per_K_mol_atoms": {"50 K": 0.9, "100 K": 2.6, "200 K": 5.8, "298 K": 8.7, "600 K": 17.0, "1000 K": 25.9}, "isochoric_heat_capacity_J_per_K_mol_atoms": {"50 K": 1.6, "100 K": 3.3, "200 K": 6.1, "298 K": 8.8, "600 K": 15.1, "1000 K": 19.5}, "isochoric_specific_heat_at_298_K_J_per_g_K": 1.53, "mean_on_site_force_constant_N_per_m": {"Cr": 177, "B": 452, "H": 144}, "rms_displacement_along_one_axis_at_298_K_Å": null, "rms_displacement_along_one_axis_at_0_K_Å": null, "rms_displacement_by_axis_at_298_K_Å": null}, "ground_state": {"method": "r²SCAN+rVV10", "program": "dft", "energy_above_hull_meV_per_atom": 37, "magnetic_order": "ferromagnetic", "kind_of_order_is_decided_in_this_method": false}, "notes_on_the_results": {"notes": ["The mode of 32 cm⁻¹ at q = (0, 0, 1/2) is within the calculation's noise of zero, and so might be imaginary.", "The zone's boundary is listed only where a wave doubles the cell. The softest mode there has 48% of its kinetic energy on B, 39% on Cr and 12% on H, and moves the atoms mostly along c.", "A mode at Γ or on the zone's boundary is too soft, beside the calculation's noise, to be sure of its frequency or that it's real, so the displacements are unsettled and may be far off, and the sums at 50 to 200 K are less sure than the rest.", "The forces are those of its calculated ferromagnetic order at 0 K.", "The remaining notes are on the crystal's structure and ground state.", "Its volume ends 7% smaller than in the measured structure from which it began. The calculation leaves out thermal and zero-point expansion.", "The magnetic order is undecided, since the lowest states are too close to rank with confidence."]}, "run_times": {"this_property": ["r²SCAN+rVV10 single point, 325 runs (spin-polarised): from 11 s (23 atoms, 144 k-points) to 69 s (46 atoms, 72 k-points) on 16 vCPUs, summing to 3.2 h.", "PBEsol+U single point, 2 runs (23 atoms, 64 k-points, spin-polarised): 7 to 9 s each on 16 vCPUs (Intel Xeon).", "PBEsol+U single point, 2 runs (23 atoms, 30 k-points, spin-polarised, light settings): 8 s each on 4 vCPUs (Intel Xeon).", "PBEsol+U search for the lowest filling of the orbitals, 2 runs (23 atoms, 18 k-points, spin-polarised, light settings): 6 to 7 s each on 4 vCPUs (Intel Xeon).", "PBEsol+U relaxation, 3 runs (23 atoms, spin-polarised): from 9 s (60 k-points, 2 steps) to 27 s (64 k-points, 15 steps) on 16 vCPUs (Intel Xeon), summing to 60 s.", "PBEsol+U single point with band energies, 3 runs (23 atoms, 216 k-points, spin-polarised): from 13 s (bands at 52 k-points) to 16 s (bands at 15 k-points) on 16 vCPUs (Intel Xeon), summing to 43 s.", "PBEsol+U DFPT permittivity and Born charges with their ground state (23 atoms, 96 k-points, further k-points of its own for the field's response, spin-polarised): 42 s on 16 vCPUs (Intel Xeon).", "phonopy, phonon spectrum and thermal properties from given force constants (23 atoms): 67 s on 4 vCPUs (Intel Xeon).", "phonopy, phonon density of states from given force constants (23 atoms): 23 s on 4 vCPUs (Intel Xeon).", "phonopy, phonon dispersion from given force constants (23 atoms): 2 s on 4 vCPUs (Intel Xeon).", "Together these used 52 vCPU-hours."]}}